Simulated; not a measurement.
{"material": "PdSb on Si(111)", "family": "metallic compounds on silicon and germanium", "design": {"semiconductor": "Si", "face": "(111)", "contact": "PdSb"}, "name": "PdSb on Si(111)", "semiconductor": "Si", "semiconductor_face": "(111)", "contact": "PdSb", "contact_structure": "relaxed from COD 1538673", "contact_space_group": "P6_3/mmc", "spin": "none, so any magnetic order is left out", "terminating_element": null, "segregated_element": null, "method": "Periodic cells of alternating semiconductor and contact, each with two interfaces and its own orientation of the contact, which takes the strain. The learned potential PET-MAD chose each cell's endings and arrangement. Our DFT code then relaxed all but the semiconductor's middle in r²SCAN (PAW, 480 eV). A barrier joins r²SCAN's Fermi level to the bulk's HSE06 band edges through the electrostatic potential in that middle, with spin–orbit coupling in the valence edge. It and the interface energy are means of the cell's two interfaces. The interface energy is against the bulk semiconductor and the strained contact, whose strain energy is the learned potential's, at the chemical potentials given, which are in the middle of any range that is left free, and against the pure element for any added atoms. That with no reservoir has each cell at the potentials that favour it least, of those that the two crystals allow. A relaxation has settled once its forces are under 0.12 eV/Å and the next step promises under 0.03 eV, or once they are under 0.35 eV/Å and two steps have gained under 0.03 eV.", "check_against_measurements": {"summary": "This method failed its comparison with measurements on such contacts. Against published barriers of 12 compound contacts on Si and Ge, half of them sputtered nitrides and most with one reading, it was 0.30 eV off (root mean square). The difference between two contacts was 0.36 eV off, which is worse than the 0.26 eV of predicting none, and had the right sign in only 7 of 18 pairs that differ by 0.2 eV or more. Three of the nitrides, including the worst miss, had an amorphous layer at the interface, which the calculation lacks, but it fails without them too. SiGe and interface energies are unchecked. So these values are this method's, and aren't known to be a real contact's.", "properties": {}}, "notes": ["every interface is clean and at 0 K; the search lets the outer 3 to 4 Å of each crystal mix, which for a reactive metal can take up most or all of the contact, as that may be only 11 Å thick", "the search is short and can miss the lowest arrangement, and the barriers have no image lowering or band bending", "the k-mesh is shifted to leave out the zone's centre, so states at a band's very edge aren't sampled; a negative barrier means that the Fermi level lies in the band, and its size is rough", "VASP supplied the band edges' small steps from the k-mesh to the true extrema, and the spin–orbit shift"], "electron_barrier_eV": 0.54, "hole_barrier_eV": 0.58, "hse06_band_gap_eV": 1.12, "interface_energy_J_per_m2": 0.26, "interface_energy_with_no_reservoir_J_per_m2": 0.77, "values_are": "means over the cells", "cells_without_a_result": 0, "barrier_standard_error_eV": 0.13, "barrier_standard_error_is": "from these cells' scatter", "chemical_potentials_against_the_elements_eV": {"Si": 0.0, "Pd": -0.44, "Sb": -0.44}, "cells": [{"contact_face": "(10-10)", "contact_strains_percent": [2.5, -5.7], "area_angstrom2": 89.7, "formula": "Pd44Sb32Si98", "electron_barrier_eV": 0.67, "hole_barrier_eV": 0.45, "interface_energy_J_per_m2": 0.38, "k_mesh": [4, 2, 1], "largest_force_eV_per_angstrom": 0.102, "relaxation_settled": true, "thickest_mixed_layer_angstrom": 0.5, "contact_atoms": 76, "contact_atoms_over_3.6_angstrom_from_the_semiconductors": 48, "structure_from_the_learned_potential": {"lattice_angstrom": [[0.0, 6.662, 0.0], [-13.463, -3.331, 0.0], [-5.991, -2.027, 38.561]], "species": ["Sb", "Sb", "Sb", "Sb", "Sb", "Sb", "Sb", "Sb", "Pd", "Pd", "Pd", "Pd", "Pd", "Pd", "Pd", "Si", "Si", "Si", "Si", "Pd", "Si", "Pd", "Si", "Si", "Pd", "Si", "Si", "Si", "Si", "Si", "Si", "Si", "Si", "Si", "Si", "Si", "Si", "Si", "Si", "Si", "Si", "Si", "Si", "Si", "Si", "Si", "Si", "Si", "Si", "Si", "Si", "Si", "Si", "Si", "Si", "Si", "Si", "Si", "Si", "Si", "Si", "Si", "Si", "Si", "Si", "Si", "Si", "Si", "Si", "Si", "Si", "Si", "Si", "Si", "Si", "Si", "Si", "Si", "Si", "Si", "Si", "Si", "Si", "Si", "Si", "Si", "Si", "Si", "Si", "Si", "Si", "Si", "Si", "Si", "Si", "Si", "Si", "Si", "Si", "Si", "Si", "Si", "Si", "Si", "Si", "Si", "Si", "Si", "Si", "Si", "Si", "Si", "Pd", "Si", "Si", "Si", "Si", "Pd", "Pd", "Pd", "Pd", "Pd", "Pd", "Pd", "Pd", "Pd", "Sb", "Sb", "Sb", "Sb", "Sb", "Sb", "Sb", "Sb", "Pd", "Pd", "Pd", "Pd", "Pd", "Pd", "Pd", "Pd", "Sb", "Sb", "Sb", "Sb", "Sb", "Sb", "Sb", "Sb", "Pd", "Pd", "Pd", "Pd", "Pd", "Pd", "Pd", "Pd", "Sb", "Sb", "Sb", "Sb", "Sb", "Sb", "Sb", "Sb", "Pd", "Pd", "Pd", "Pd", "Pd", "Pd", "Pd", "Pd"], "cartesian_positions_angstrom": [[-1.017, 1.5, -14.295], [-7.697, 3.231, -14.336], [-11.003, 0.749, -14.22], [-4.358, 5.635, -14.269], [-8.036, -0.062, -13.405], [-10.724, -2.57, -13.237], [-4.74, 2.281, -13.327], [-0.869, 4.856, -12.952], [-3.608, 4.403, -11.913], [-11.729, 1.966, -11.818], [-1.724, 0.83, -11.766], [-7.209, 1.93, -11.808], [-8.229, 4.507, -11.76], [-5.859, -0.579, -11.42], [-13.112, -0.574, -11.251], [-5.951, 3.812, -10.733], [-9.389, 2.392, -10.714], [-13.129, -2.94, -10.633], [-2.092, 2.9, -10.655], [-4.319, 1.911, -10.81], [-3.541, -0.329, -10.514], [-10.82, -2.234, -10.629], [-8.181, 0.009, -10.496], [-10.835, 0.188, -10.465], [-1.264, 5.162, -10.256], [-9.596, 3.268, -8.386], [-5.758, 3.386, -8.361], [-0.022, 6.678, -8.283], [-1.932, 3.366, -8.294], [-3.83, 0.016, -8.217], [-11.468, 0.021, -8.212], [-7.722, -0.004, -8.198], [-11.504, -2.242, -7.506], [-5.779, 1.152, -7.511], [-13.443, 1.117, -7.495], [-7.707, 4.416, -7.492], [-3.857, 4.449, -7.451], [-1.911, 1.138, -7.451], [-9.6, 1.13, -7.391], [-7.693, 4.442, -5.104], [-3.846, 4.442, -5.104], [-5.77, 1.11, -5.104], [0.0, 4.442, -5.104], [-1.923, 1.11, -5.104], [-9.616, 1.11, -5.104], [-11.539, -2.221, -5.104], [-5.77, -1.11, -4.318], [-1.923, 5.552, -4.318], [-3.846, 2.221, -4.318], [-11.539, 2.221, -4.318], [0.0, 2.221, -4.318], [-7.693, 2.221, -4.318], [-9.616, -1.11, -4.318], [-5.77, -1.11, -1.963], [-1.923, 5.552, -1.963], [-3.846, 2.221, -1.963], [-11.539, 2.221, -1.963], [0.0, 2.221, -1.963], [-7.693, 2.221, -1.963], [-9.616, -1.11, -1.963], [-3.846, 0.0, -1.178], [0.0, 6.662, -1.178], [-1.923, 3.331, -1.178], [-9.616, 3.331, -1.178], [-11.539, 0.0, -1.178], [-5.77, 3.331, -1.178], [-7.693, 0.0, -1.178], [-3.846, 0.0, 1.178], [0.0, 6.662, 1.178], [-1.923, 3.331, 1.178], [-9.616, 3.331, 1.178], [-11.539, 0.0, 1.178], [-5.77, 3.331, 1.178], [-7.693, 0.0, 1.178], [-1.923, 1.11, 1.963], [-11.539, -2.221, 1.963], [0.0, 4.442, 1.963], [-7.693, 4.442, 1.963], [-9.616, 1.11, 1.963], [-3.846, 4.442, 1.963], [-5.77, 1.11, 1.963], [-1.923, 1.11, 4.318], [-11.539, -2.221, 4.318], [0.0, 4.442, 4.318], [-7.693, 4.442, 4.318], [-9.616, 1.11, 4.318], [-3.846, 4.442, 4.318], [-5.77, 1.11, 4.318], [0.0, 2.221, 5.104], [-9.616, -1.11, 5.104], [-11.539, 2.221, 5.104], [-5.77, -1.11, 5.104], [-7.693, 2.221, 5.104], [-1.923, 5.552, 5.104], [-3.846, 2.221, 5.104], [-13.477, -1.127, 7.425], [-7.725, 2.205, 7.449], [-5.785, -1.08, 7.448], [-9.588, -1.133, 7.475], [-3.863, 2.171, 7.485], [-1.926, 5.581, 7.48], [-11.569, 2.251, 7.496], [-5.799, 3.35, 8.144], [-1.932, 3.332, 8.165], [-11.544, -0.027, 8.138], [-9.62, 3.309, 8.306], [-7.694, 0.012, 8.315], [-3.872, -0.064, 8.366], [-0.037, 0.051, 8.374], [-5.873, 3.516, 10.444], [-11.505, -0.231, 10.435], [-1.921, 3.328, 10.484], [-12.085, 2.084, 10.831], [-9.812, 2.972, 10.662], [-7.52, 0.344, 10.676], [-3.643, -0.588, 10.716], [-0.274, 0.599, 10.732], [-5.292, 1.231, 10.919], [-3.876, 3.893, 11.667], [-13.464, -0.551, 11.734], [-9.698, 0.691, 11.624], [-7.675, 2.633, 11.696], [-2.493, 1.275, 11.814], [-1.382, 5.378, 11.877], [-11.153, -2.094, 11.879], [-6.216, -1.287, 11.923], [-8.69, -1.668, 12.92], [-12.363, 2.533, 13.373], [-5.013, 0.717, 13.442], [-1.991, 3.32, 13.558], [-5.261, 4.196, 14.337], [-12.12, -0.93, 14.316], [-1.993, -0.03, 14.444], [-8.665, 1.673, 14.268], [-6.168, 1.86, 15.553], [-2.771, 4.39, 15.887], [-9.482, -0.633, 15.454], [-12.85, -3.102, 15.838], [-4.556, -0.3, 15.906], [-1.176, 2.207, 15.839], [-7.864, 3.922, 15.581], [-11.206, 1.414, 15.504], [-3.703, 2.05, 16.985], [-0.221, 4.545, 16.923], [-7.074, -0.446, 16.855], [-10.317, 3.73, 16.776], [-6.998, 2.879, 18.032], [-3.673, 5.352, 18.255], [-10.339, 0.404, 17.952], [-0.285, 1.235, 18.196], [-7.85, 0.58, 19.282], [-4.563, 3.035, 19.407], [-11.135, -1.865, 19.21], [-1.095, 5.603, 19.347], [-6.205, -1.523, 19.392], [-2.83, 0.992, 19.39], [-9.504, 2.677, 19.235], [-12.836, 0.206, 19.305], [-5.347, 0.748, 20.651], [-1.974, 3.322, 20.45], [-8.69, -1.719, 20.551], [-12.019, 2.524, 20.469], [-8.644, 1.592, 21.725], [-5.339, 4.095, 21.851], [-11.951, -0.907, 21.663], [-1.946, -0.044, 21.77], [-9.504, -0.701, 23.025], [-6.204, 1.777, 23.065], [-12.831, -3.154, 23.008], [-2.816, 4.253, 22.888], [-7.845, 3.88, 22.96], [-4.449, -0.252, 23.122], [-11.136, 1.447, 22.775], [-0.973, 2.332, 22.703]]}, "structure_relaxed_in_r2scan": {"lattice_angstrom": [[0.0, 6.662, 0.0], [-13.463, -3.331, 0.0], [-5.959, -1.998, 38.562]], "species": ["Sb", "Sb", "Sb", "Sb", "Sb", "Sb", "Sb", "Sb", "Pd", "Pd", "Pd", "Pd", "Pd", "Pd", "Pd", "Si", "Si", "Si", "Si", "Pd", "Si", "Pd", "Si", "Si", "Pd", "Si", "Si", "Si", "Si", "Si", "Si", "Si", "Si", "Si", "Si", "Si", "Si", "Si", "Si", "Si", "Si", "Si", "Si", "Si", "Si", "Si", "Si", "Si", "Si", "Si", "Si", "Si", "Si", "Si", "Si", "Si", "Si", "Si", "Si", "Si", "Si", "Si", "Si", "Si", "Si", "Si", "Si", "Si", "Si", "Si", "Si", "Si", "Si", "Si", "Si", "Si", "Si", "Si", "Si", "Si", "Si", "Si", "Si", "Si", "Si", "Si", "Si", "Si", "Si", "Si", "Si", "Si", "Si", "Si", "Si", "Si", "Si", "Si", "Si", "Si", "Si", "Si", "Si", "Si", "Si", "Si", "Si", "Si", "Si", "Si", "Si", "Si", "Pd", "Si", "Si", "Si", "Si", "Pd", "Pd", "Pd", "Pd", "Pd", "Pd", "Pd", "Pd", "Pd", "Sb", "Sb", "Sb", "Sb", "Sb", "Sb", "Sb", "Sb", "Pd", "Pd", "Pd", "Pd", "Pd", "Pd", "Pd", "Pd", "Sb", "Sb", "Sb", "Sb", "Sb", "Sb", "Sb", "Sb", "Pd", "Pd", "Pd", "Pd", "Pd", "Pd", "Pd", "Pd", "Sb", "Sb", "Sb", "Sb", "Sb", "Sb", "Sb", "Sb", "Pd", "Pd", "Pd", "Pd", "Pd", "Pd", "Pd", "Pd"], "cartesian_positions_angstrom": [[-1.023, 1.41, -14.328], [-7.746, 3.188, -14.386], [-11.032, 0.73, -14.267], [-4.386, 5.628, -14.318], [-8.033, -0.078, -13.439], [-10.76, -2.626, -13.325], [-4.767, 2.291, -13.373], [-0.886, 4.787, -12.932], [-3.626, 4.446, -11.934], [-11.765, 1.936, -11.855], [-1.728, 0.82, -11.735], [-7.271, 1.975, -11.852], [-8.157, 4.612, -11.638], [-5.849, -0.522, -11.36], [-13.134, -0.588, -11.175], [-5.91, 3.84, -10.714], [-9.445, 2.349, -10.7], [-13.107, -2.96, -10.66], [-2.1, 2.923, -10.683], [-4.309, 1.926, -10.887], [-3.527, -0.299, -10.492], [-10.803, -2.233, -10.732], [-8.158, 0.089, -10.463], [-10.868, 0.162, -10.454], [-1.242, 5.156, -10.221], [-9.605, 3.283, -8.391], [-5.764, 3.39, -8.344], [-0.016, 6.67, -8.284], [-1.935, 3.348, -8.293], [-3.82, -0.012, -8.187], [-11.475, 0.03, -8.189], [-7.713, 0.014, -8.173], [-11.512, -2.237, -7.504], [-5.76, 1.147, -7.506], [-13.45, 1.111, -7.489], [-7.712, 4.42, -7.493], [-3.848, 4.429, -7.443], [-1.906, 1.125, -7.454], [-9.601, 1.144, -7.385], [-7.693, 4.442, -5.104], [-3.846, 4.442, -5.104], [-5.77, 1.11, -5.104], [0.0, 4.442, -5.104], [-1.923, 1.11, -5.104], [-9.616, 1.11, -5.104], [-11.539, -2.221, -5.104], [-5.77, -1.11, -4.318], [-1.923, 5.552, -4.318], [-3.846, 2.221, -4.318], [-11.539, 2.221, -4.318], [0.0, 2.221, -4.318], [-7.693, 2.221, -4.318], [-9.616, -1.11, -4.318], [-5.77, -1.11, -1.963], [-1.923, 5.552, -1.963], [-3.846, 2.221, -1.963], [-11.539, 2.221, -1.963], [0.0, 2.221, -1.963], [-7.693, 2.221, -1.963], [-9.616, -1.11, -1.963], [-3.846, 0.0, -1.178], [0.0, 6.662, -1.178], [-1.923, 3.331, -1.178], [-9.616, 3.331, -1.178], [-11.539, 0.0, -1.178], [-5.77, 3.331, -1.178], [-7.693, 0.0, -1.178], [-3.846, 0.0, 1.178], [0.0, 6.662, 1.178], [-1.923, 3.331, 1.178], [-9.616, 3.331, 1.178], [-11.539, 0.0, 1.178], [-5.77, 3.331, 1.178], [-7.693, 0.0, 1.178], [-1.923, 1.11, 1.963], [-11.539, -2.221, 1.963], [0.0, 4.442, 1.963], [-7.693, 4.442, 1.963], [-9.616, 1.11, 1.963], [-3.846, 4.442, 1.963], [-5.77, 1.11, 1.963], [-1.923, 1.11, 4.318], [-11.539, -2.221, 4.318], [0.0, 4.442, 4.318], [-7.693, 4.442, 4.318], [-9.616, 1.11, 4.318], [-3.846, 4.442, 4.318], [-5.77, 1.11, 4.318], [0.0, 2.221, 5.104], [-9.616, -1.11, 5.104], [-11.539, 2.221, 5.104], [-5.77, -1.11, 5.104], [-7.693, 2.221, 5.104], [-1.923, 5.552, 5.104], [-3.846, 2.221, 5.104], [-13.471, -1.137, 7.426], [-7.726, 2.208, 7.453], [-5.78, -1.077, 7.444], [-9.582, -1.138, 7.469], [-3.866, 2.178, 7.492], [-1.921, 5.581, 7.476], [-11.565, 2.238, 7.499], [-5.805, 3.36, 8.14], [-1.926, 3.332, 8.155], [-11.532, -0.043, 8.133], [-9.625, 3.307, 8.3], [-7.686, 0.009, 8.301], [-3.862, -0.066, 8.355], [-0.026, 0.037, 8.372], [-5.893, 3.483, 10.443], [-11.508, -0.212, 10.431], [-1.92, 3.334, 10.465], [-12.095, 2.082, 10.903], [-9.841, 2.968, 10.646], [-7.502, 0.339, 10.654], [-3.65, -0.587, 10.709], [-0.26, 0.586, 10.73], [-5.284, 1.219, 10.954], [-3.883, 3.893, 11.638], [-13.472, -0.556, 11.713], [-9.674, 0.673, 11.574], [-7.703, 2.645, 11.692], [-2.445, 1.285, 11.788], [-1.437, 5.367, 11.879], [-11.129, -2.073, 11.911], [-6.249, -1.316, 11.942], [-8.692, -1.666, 12.99], [-12.343, 2.528, 13.416], [-5.103, 0.716, 13.473], [-2.013, 3.316, 13.571], [-5.262, 4.186, 14.358], [-12.14, -0.917, 14.334], [-1.981, -0.037, 14.449], [-8.653, 1.694, 14.305], [-6.166, 1.867, 15.588], [-2.744, 4.401, 15.903], [-9.461, -0.616, 15.476], [-12.891, -3.115, 15.841], [-4.526, -0.299, 15.893], [-1.194, 2.205, 15.829], [-7.879, 3.904, 15.701], [-11.206, 1.409, 15.52], [-3.708, 2.053, 17.007], [-0.208, 4.534, 16.945], [-7.049, -0.448, 16.887], [-10.345, 3.741, 16.798], [-6.996, 2.867, 18.06], [-3.682, 5.356, 18.241], [-10.349, 0.41, 17.939], [-0.303, 1.25, 18.172], [-7.854, 0.573, 19.266], [-4.565, 3.024, 19.42], [-11.155, -1.862, 19.181], [-1.1, 5.605, 19.305], [-6.188, -1.52, 19.409], [-2.84, 0.986, 19.378], [-9.535, 2.664, 19.24], [-12.834, 0.214, 19.324], [-5.352, 0.748, 20.681], [-1.965, 3.323, 20.44], [-8.714, -1.698, 20.532], [-12.044, 2.543, 20.476], [-8.645, 1.584, 21.687], [-5.334, 4.087, 21.846], [-11.92, -0.915, 21.643], [-1.942, -0.038, 21.717], [-9.491, -0.692, 23.037], [-6.229, 1.758, 23.091], [-12.832, -3.168, 23.017], [-2.798, 4.243, 22.824], [-7.834, 3.893, 22.84], [-4.425, -0.235, 23.092], [-11.139, 1.455, 22.734], [-0.941, 2.323, 22.657]]}}, {"contact_face": "(0001)", "contact_strains_percent": [-6.4, -6.4], "area_angstrom2": 38.4, "formula": "Pd21Sb15Si45", "electron_barrier_eV": 0.41, "hole_barrier_eV": 0.71, "interface_energy_J_per_m2": 0.15, "rough_electron_barriers_at_the_semiconductors_upper_and_lower_faces_from_the_field_in_its_middle_eV": [0.55, 0.27], "depth_of_the_deepest_atom_whose_bonding_differs_from_the_bulks_angstrom": 3.9, "k_mesh": [6, 6, 1], "largest_force_eV_per_angstrom": 0.078, "relaxation_settled": true, "thickest_mixed_layer_angstrom": 0.7, "contact_atoms": 36, "contact_atoms_over_3.6_angstrom_from_the_semiconductors": 25, "structure_from_the_learned_potential": {"lattice_angstrom": [[0.0, 6.662, 0.0], [-5.77, -3.331, 0.0], [0.254, -2.494, 41.047]], "species": ["Pd", "Pd", "Pd", "Sb", "Sb", "Sb", "Pd", "Pd", "Pd", "Pd", "Si", "Si", "Si", "Si", "Si", "Si", "Si", "Si", "Si", "Si", "Si", "Si", "Si", "Si", "Si", "Si", "Si", "Si", "Si", "Si", "Si", "Si", "Si", "Si", "Si", "Si", "Si", "Si", "Si", "Si", "Si", "Si", "Si", "Si", "Si", "Si", "Si", "Si", "Si", "Si", "Si", "Si", "Pd", "Si", "Si", "Si", "Pd", "Pd", "Pd", "Pd", "Sb", "Sb", "Sb", "Pd", "Pd", "Pd", "Sb", "Sb", "Sb", "Pd", "Pd", "Pd", "Sb", "Sb", "Sb", "Pd", "Pd", "Pd", "Sb", "Sb", "Sb"], "cartesian_positions_angstrom": [[-1.902, 2.819, -16.146], [-0.356, 0.181, -16.151], [-3.496, 0.255, -16.167], [-3.801, 4.455, -15.302], [-5.803, 1.105, -14.822], [-1.906, 1.101, -14.087], [-2.414, 3.548, -13.21], [-5.3, -2.984, -13.215], [-3.76, -0.546, -13.193], [-5.76, 1.122, -12.125], [-3.782, 2.369, -11.489], [-2.064, -1.134, -11.474], [-5.662, -1.219, -11.486], [-0.049, 6.604, -10.609], [-3.863, 0.092, -10.601], [-1.827, 3.316, -10.599], [-0.006, 6.652, -8.243], [-3.845, 0.017, -8.238], [-1.901, 3.327, -8.237], [-3.841, 4.442, -7.484], [-1.917, 1.11, -7.456], [-5.764, 1.112, -7.45], [-1.923, 1.11, -5.104], [-3.846, -2.221, -5.104], [0.0, 4.442, -5.104], [0.0, 2.221, -4.318], [-1.923, -1.11, -4.318], [-3.846, 2.221, -4.318], [0.0, 2.221, -1.963], [-1.923, -1.11, -1.963], [-3.846, 2.221, -1.963], [-3.846, 0.0, -1.178], [0.0, 6.662, -1.178], [-1.923, 3.331, -1.178], [-3.846, 0.0, 1.178], [0.0, 6.662, 1.178], [-1.923, 3.331, 1.178], [-1.923, 1.11, 1.963], [-3.846, -2.221, 1.963], [0.0, 4.442, 1.963], [-1.923, 1.11, 4.318], [-3.846, -2.221, 4.318], [0.0, 4.442, 4.318], [0.0, 2.221, 5.104], [-1.923, -1.11, 5.104], [-3.846, 2.221, 5.104], [-0.041, 2.247, 7.452], [-1.972, -1.093, 7.452], [-3.861, 2.224, 7.495], [-0.03, 0.012, 8.175], [-3.887, -0.024, 8.31], [-1.924, 3.372, 8.311], [-3.253, 1.883, 10.113], [-5.53, 3.198, 10.484], [-1.74, 3.873, 10.648], [-4.22, -0.421, 10.648], [-1.958, -0.488, 11.48], [-0.553, 1.945, 11.481], [-5.471, 1.257, 11.879], [-3.819, 4.116, 11.876], [-2.88, 1.669, 12.939], [-1.402, 5.259, 14.014], [-5.25, -1.412, 14.012], [-4.716, 1.027, 14.813], [-3.25, 3.577, 14.81], [-1.71, 0.993, 15.377], [-1.739, 3.227, 17.04], [-3.669, -0.078, 17.061], [-5.319, 3.073, 16.525], [-3.828, 4.299, 18.452], [-5.645, 1.191, 18.492], [-1.34, 0.775, 18.254], [-3.368, 1.981, 19.635], [-5.624, -1.199, 20.13], [-1.706, 5.515, 20.248], [-3.659, 4.109, 21.407], [-5.238, 1.183, 21.438], [-1.848, 1.062, 21.826], [-1.581, 3.404, 22.935], [-3.736, -0.224, 23.212], [-5.482, 3.232, 23.171]]}, "structure_relaxed_in_r2scan": {"lattice_angstrom": [[0.0, 6.662, 0.0], [-5.77, -3.331, 0.0], [-0.015, -2.322, 41.034]], "species": ["Pd", "Pd", "Pd", "Sb", "Sb", "Sb", "Pd", "Pd", "Pd", "Pd", "Si", "Si", "Si", "Si", "Si", "Si", "Si", "Si", "Si", "Si", "Si", "Si", "Si", "Si", "Si", "Si", "Si", "Si", "Si", "Si", "Si", "Si", "Si", "Si", "Si", "Si", "Si", "Si", "Si", "Si", "Si", "Si", "Si", "Si", "Si", "Si", "Si", "Si", "Si", "Si", "Si", "Si", "Pd", "Si", "Si", "Si", "Pd", "Pd", "Pd", "Pd", "Sb", "Sb", "Sb", "Pd", "Pd", "Pd", "Sb", "Sb", "Sb", "Pd", "Pd", "Pd", "Sb", "Sb", "Sb", "Pd", "Pd", "Pd", "Sb", "Sb", "Sb"], "cartesian_positions_angstrom": [[-1.831, 2.79, -16.183], [-0.4, 0.115, -15.944], [-3.477, 0.202, -16.157], [-3.759, 4.338, -15.282], [-5.759, 1.005, -14.797], [-1.948, 1.127, -14.063], [-2.467, 3.528, -13.072], [-5.349, -2.994, -13.123], [-3.827, -0.551, -13.267], [-5.773, 1.101, -12.042], [-3.82, 2.362, -11.383], [-2.121, -1.146, -11.471], [-5.659, -1.221, -11.436], [-0.116, 6.609, -10.612], [-3.852, 0.071, -10.583], [-1.848, 3.302, -10.582], [-0.027, 6.666, -8.25], [-3.861, 0.035, -8.228], [-1.911, 3.351, -8.229], [-3.855, 4.454, -7.487], [-1.928, 1.126, -7.456], [-5.772, 1.129, -7.445], [-1.923, 1.11, -5.104], [-3.846, -2.221, -5.104], [0.0, 4.442, -5.104], [0.0, 2.221, -4.318], [-1.923, -1.11, -4.318], [-3.846, 2.221, -4.318], [0.0, 2.221, -1.963], [-1.923, -1.11, -1.963], [-3.846, 2.221, -1.963], [-3.846, 0.0, -1.178], [0.0, 6.662, -1.178], [-1.923, 3.331, -1.178], [-3.846, 0.0, 1.178], [0.0, 6.662, 1.178], [-1.923, 3.331, 1.178], [-1.923, 1.11, 1.963], [-3.846, -2.221, 1.963], [0.0, 4.442, 1.963], [-1.923, 1.11, 4.318], [-3.846, -2.221, 4.318], [0.0, 4.442, 4.318], [0.0, 2.221, 5.104], [-1.923, -1.11, 5.104], [-3.846, 2.221, 5.104], [-0.051, 2.273, 7.459], [-1.994, -1.088, 7.46], [-3.887, 2.248, 7.474], [-0.052, 0.032, 8.154], [-3.89, -0.005, 8.314], [-1.936, 3.375, 8.315], [-3.294, 1.908, 10.01], [-5.582, 3.229, 10.464], [-1.761, 3.865, 10.68], [-4.221, -0.394, 10.679], [-1.983, -0.506, 11.482], [-0.546, 1.98, 11.472], [-5.455, 1.32, 11.876], [-3.861, 4.07, 11.874], [-2.869, 1.673, 12.869], [-1.353, 5.248, 14.09], [-5.228, -1.447, 14.082], [-4.649, 1.028, 14.82], [-3.218, 3.517, 14.842], [-1.709, 0.993, 15.413], [-1.704, 3.193, 17.054], [-3.636, -0.095, 17.032], [-5.329, 3.077, 16.542], [-3.738, 4.324, 18.471], [-5.587, 1.12, 18.502], [-1.284, 0.714, 18.364], [-3.334, 1.962, 19.578], [-5.513, -1.184, 20.184], [-1.712, 5.402, 20.28], [-3.618, 3.92, 21.477], [-5.208, 1.26, 21.493], [-1.726, 1.063, 21.718], [-1.482, 3.371, 22.979], [-3.636, -0.329, 22.918], [-5.514, 3.21, 23.328]]}}], "notes_on_the_results": {"notes": ["the search could add or remove atoms at the chemical potentials given, as if from a reservoir, and the interface energy includes what that gained; had the two crystals been their only source, with pure elements left over, the same cells would give 0.77 J/m², or less if those elements reacted in turn"]}, "run_times": ["structure search with the learned potential PET-MAD, 3 runs (81 to 177 atoms): 406 to 876 s each on 16 vCPUs (AMD EPYC).", "r²SCAN relaxation in our DFT code, 2 runs (81 to 174 atoms): 109 to 199 s each on 16 vCPUs (Intel Xeon).", "r²SCAN single point in our DFT code (174 atoms): 1,018 s on 16 vCPUs (Intel Xeon).", "r²SCAN single point in our DFT code (81 atoms): 312 s on 16 vCPUs (Intel Xeon)."]}